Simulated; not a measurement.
{"formula": "AuAs", "space_group": "P4_2/mmc", "property": "Mössbauer parameters", "of": {"nucleus": "197Au"}, "method": {"name": "r²SCAN", "program": "dft", "known_error": "Those of linear gold(I) were 11 to 38% too small, and those of square-planar gold(III) up to 1.9 mm/s off, most of all where the measured one is near zero."}, "notes": ["Spin–orbit coupling is left out, which can move the gradients at and beside Au. In our tests it moved some heavy elements' by next to nothing, and Bi's in Bi₂Se₃ by over half.", "The line was fitted to shifts from −1.47 to +2.45 mm/s, so one outside that range may be further off."], "values": {"sites": {"Au": {"isomer_shift_mm_per_s": null, "quadrupole_splitting_mm_per_s": 4.52, "Vzz_1e21_V_per_m2": 40.3, "asymmetry": 0.6, "Vzz_axis": "at right angles to c"}}}, "structure": {"cell": {"a": 3.997, "c": 6.07}, "sites": [["Au", "2c", 0, 0.5, 0], ["As", "2e", 0, 0, 0.25]], "relaxed_in": "r²SCAN", "starting_structure": "a calculated one from the Open Quantum Materials Database"}, "ground_state": {"method": "r²SCAN", "program": "dft", "energy_above_hull_meV_per_atom": 8, "magnetic_order": "none"}, "notes_on_the_results": {"notes": ["The parameters are for atoms at rest. Velocities are for the γ ray of 77.3 keV. The splitting has the sign of eQVzz, for the ground level's tabulated quadrupole moment Q of +547 mb (Stone, IAEA, INDC(NDS)-0833, 2021).", "At Au the isomer shift comes out as +3.37 mm/s.", "By Löwdin's projections in the DFT code, Au's d orbitals hold 9.53 electrons, and dxy + dx²−y² − (dxz + dyz)/2 − dz² is −0.29, with z along the axis of Vzz. These counts move charge from anions to cations, so they compare only between sites with like neighbours, and to about 0.03 electron. A positive imbalance makes Vzz more positive, but uneven p orbitals, which aren't counted, often outweigh it.", "The isomer shift is against a source in Pt, from the density at the nucleus by a straight line that is fitted to the measured shifts of 12 sites. It misses those by nearly a fifth of their range, so the shift isn't given as a value."]}, "run_times": {"this_property": ["r²SCAN single point with electric field gradients (4 atoms, 10,192 k-points): 49 s on 4 vCPUs (Intel Xeon).", "r²SCAN single point with electric field gradients on a coarser k-mesh as a check (4 atoms, 4,046 k-points): 67 s on 4 vCPUs (Intel Xeon).", "r²SCAN single point (4 atoms, 2,268 k-points): 24 s on 4 vCPUs (AMD EPYC).", "Together these used 9.3 vCPU-minutes."]}}